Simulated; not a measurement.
{"formula": "Li4B9S9", "space_group": "P-1", "property": "electric field gradients and quadrupole couplings", "method": {"name": "r²SCAN", "program": "dft", "known_error": "In our tests on 74 crystals, 83 quadrupole couplings of various elements lay typically 10% from the measured ones, and within 25% four times in five, though small ones can be far off."}, "notes": ["The gradients are for atoms at rest. Vzz is the tensor's principal value of largest size. A coupling is the size of eQVzz/h, for the isotope's tabulated quadrupole moment Q (Stone, IAEA, INDC(NDS)-0833, 2021). A site's number counts its element's sites in the structure's order.", "The remaining notes are on the crystal's structure and ground state.", "The gap in r²SCAN is typically 20 to 30% too narrow, by our tests."], "caution": "Some of these results are doubtful; see the notes after them.", "values": {"sites": {"Li1": {"Vzz_1e21_V_per_m2": -0.21, "asymmetry": 0.51, "isotope": "7Li", "quadrupole_coupling_size_MHz": 0.207, "highest_NQR_line_MHz": 0.108}, "Li2": {"Vzz_1e21_V_per_m2": -0.21, "asymmetry": 0.23, "isotope": "7Li", "quadrupole_coupling_size_MHz": 0.2, "highest_NQR_line_MHz": 0.101}, "Li3": {"Vzz_1e21_V_per_m2": 0.091, "asymmetry": 0.32, "isotope": "7Li", "quadrupole_coupling_size_MHz": 0.088, "highest_NQR_line_MHz": 0.045}, "Li4": {"Vzz_1e21_V_per_m2": 0.087, "asymmetry": 0.96, "isotope": "7Li", "quadrupole_coupling_size_MHz": 0.084, "highest_NQR_line_MHz": 0.048}, "B1": {"Vzz_1e21_V_per_m2": 2.32, "asymmetry": 0.24, "Vzz_axis": "at 89° to its shortest bond (to S)", "isotope": "11B", "quadrupole_coupling_size_MHz": 2.28, "highest_NQR_line_MHz": 1.15}, "B2": {"Vzz_1e21_V_per_m2": 2.26, "asymmetry": 0.58, "Vzz_axis": "at 88° to its shortest bond (to S)", "isotope": "11B", "quadrupole_coupling_size_MHz": 2.22, "highest_NQR_line_MHz": 1.17}, "B3": {"Vzz_1e21_V_per_m2": 0.27, "asymmetry": 0.42, "Vzz_axis": "at 50° to its shortest bond (to B)", "isotope": "11B", "quadrupole_coupling_size_MHz": 0.267, "highest_NQR_line_MHz": 0.138}, "B4": {"Vzz_1e21_V_per_m2": 0.167, "asymmetry": 0.31, "Vzz_axis": "at 51° to its shortest bond (to B)", "isotope": "11B", "quadrupole_coupling_size_MHz": 0.164, "highest_NQR_line_MHz": 0.083}, "B5": {"Vzz_1e21_V_per_m2": 0.31, "asymmetry": 0.66, "Vzz_axis": "at 56° to its shortest bond (to B)", "isotope": "11B", "quadrupole_coupling_size_MHz": 0.302, "highest_NQR_line_MHz": 0.161}, "B6": {"Vzz_1e21_V_per_m2": 2.24, "asymmetry": 0.27, "Vzz_axis": "at 90° to its shortest bond (to S)", "isotope": "11B", "quadrupole_coupling_size_MHz": 2.2, "highest_NQR_line_MHz": 1.11}, "B7": {"Vzz_1e21_V_per_m2": 0.32, "asymmetry": 0.42, "Vzz_axis": "at 54° to its shortest bond (to B)", "isotope": "11B", "quadrupole_coupling_size_MHz": 0.313, "highest_NQR_line_MHz": 0.161}, "B8": {"Vzz_1e21_V_per_m2": 0.4, "asymmetry": 0.7, "Vzz_axis": "at 55° to its shortest bond (to B)", "isotope": "11B", "quadrupole_coupling_size_MHz": 0.389, "highest_NQR_line_MHz": 0.21}, "B9": {"Vzz_1e21_V_per_m2": 0.22, "asymmetry": 0.83, "Vzz_axis": "at 58° to its shortest bond (to B)", "isotope": "11B", "quadrupole_coupling_size_MHz": 0.219, "highest_NQR_line_MHz": 0.122}, "S1": {"Vzz_1e21_V_per_m2": 10.1, "asymmetry": 0.78, "isotope": "33S", "quadrupole_coupling_size_MHz": 17.0, "highest_NQR_line_MHz": 9.31}, "S2": {"Vzz_1e21_V_per_m2": 9.29, "asymmetry": 0.76, "isotope": "33S", "quadrupole_coupling_size_MHz": 15.6, "highest_NQR_line_MHz": 8.51}, "S3": {"Vzz_1e21_V_per_m2": 11.3, "asymmetry": 0.54, "isotope": "33S", "quadrupole_coupling_size_MHz": 18.9, "highest_NQR_line_MHz": 9.92}, "S4": {"Vzz_1e21_V_per_m2": 12.0, "asymmetry": 0.88, "isotope": "33S", "quadrupole_coupling_size_MHz": 20.1, "highest_NQR_line_MHz": 11.3}, "S5": {"Vzz_1e21_V_per_m2": 11.8, "asymmetry": 0.73, "isotope": "33S", "quadrupole_coupling_size_MHz": 19.9, "highest_NQR_line_MHz": 10.8}, "S6": {"Vzz_1e21_V_per_m2": 9.81, "asymmetry": 0.74, "isotope": "33S", "quadrupole_coupling_size_MHz": 16.5, "highest_NQR_line_MHz": 8.95}, "S7": {"Vzz_1e21_V_per_m2": 11.5, "asymmetry": 0.55, "isotope": "33S", "quadrupole_coupling_size_MHz": 19.3, "highest_NQR_line_MHz": 10.1}, "S8": {"Vzz_1e21_V_per_m2": 12.3, "asymmetry": 0.74, "isotope": "33S", "quadrupole_coupling_size_MHz": 20.7, "highest_NQR_line_MHz": 11.2}, "S9": {"Vzz_1e21_V_per_m2": 11.8, "asymmetry": 0.93, "isotope": "33S", "quadrupole_coupling_size_MHz": 19.8, "highest_NQR_line_MHz": 11.2}}}, "structure": {"cell": {"a": 9.434, "b": 8.824, "c": 9.366, "alpha": 89.88, "beta": 96.38, "gamma": 93.77}, "sites": [["Li", "2i", 0.2154, 0.3455, 0.3638], ["Li", "2i", 0.1145, 0.7041, 0.3925], ["Li", "2i", 0.1453, 0.4581, 0.9234], ["Li", "2i", 0.4901, 0.3852, 0.6358], ["B", "2i", 0.2341, 0.6658, 0.1448], ["B", "2i", 0.2274, 0.1715, 0.674], ["B", "2i", 0.3528, 0.949, 0.0829], ["B", "2i", 0.3518, 0.0973, 0.9508], ["B", "2i", 0.3665, 0.903, 0.8996], ["B", "2i", 0.3708, 0.6991, 0.6738], ["B", "2i", 0.4531, 0.1245, 0.1218], ["B", "2i", 0.472, 0.8148, 0.038], ["B", "2i", 0.4705, 0.0512, 0.8262], ["S", "2i", 0.1057, 0.5131, 0.1815], ["S", "2i", 0.0956, 0.2057, 0.5311], ["S", "2i", 0.1923, 0.8621, 0.1592], ["S", "2i", 0.194, 0.1913, 0.8644], ["S", "2i", 0.2391, 0.7802, 0.7748], ["S", "2i", 0.3179, 0.5772, 0.5212], ["S", "2i", 0.4084, 0.6193, 0.0914], ["S", "2i", 0.4061, 0.1115, 0.6403], ["S", "2i", 0.439, 0.2597, 0.27]], "relaxed_in": "r²SCAN", "starting_structure": "a guess, made by putting other elements into another crystal's structure, and relaxing or resizing it with learned potentials"}, "ground_state": {"method": "r²SCAN", "program": "dft", "energy_above_hull_meV_per_atom": 0, "magnetic_order": "none"}, "notes_on_the_results": {"notes": ["By Löwdin's projections, B1's p orbital along the axis of Vzz holds 0.67 electrons, and the two across it 0.83 each on average; B2's p orbital along the axis of Vzz holds 0.64 electrons, and the two across it 0.82 each on average; B6's p orbital along the axis of Vzz holds 0.65 electrons, and the two across it 0.82 each on average. These counts move charge from anions to cations, so they compare only between sites with like neighbours, and to about 0.03 electron. In our tests an imbalance of under 0.2 electron followed the gradient poorly.", "Where the asymmetry is near 1, Vzz's sign and axis say little.", "The remaining notes are on the crystal's structure and ground state.", "The crystal's relaxation moved far from the starting structure."]}, "run_times": {"this_property": ["r²SCAN single point with electric field gradients (44 atoms, 54 k-points): 29 s on 16 vCPUs (Intel Xeon).", "r²SCAN single point (44 atoms, 54 k-points): 24 s on 16 vCPUs (AMD EPYC).", "Together these used 14 vCPU-minutes."]}}